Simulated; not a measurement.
{"formula": "CsC3ON3", "space_group": "P2_1/c", "property": "spin–orbit splittings at the band edges", "method": {"name": "r²SCAN with spin–orbit coupling", "program": "dft", "known_error": "In our tests on 11 semiconductors with no atom heavier than tellurium, r²SCAN's split-off energies were typically 5% under the measured ones (in Carrier and Wei, arXiv:cond-mat/0403409), while its gaps are usually too narrow, and its spin splittings have had only one test against measurement (Sakano et al., arXiv:1205.3005)."}, "notes": ["The bands, and so the gap, were made self-consistent with spin–orbit coupling, with no atom moved.", "The crystal has an inversion, which with time reversal keeps every level twofold, so no band's spins are split.", "Coordinates of k are in the reciprocal axes of the conventional cell.", "The remaining notes are on the crystal's structure and ground state.", "The gap in r²SCAN is typically 20 to 30% too narrow, by our tests."], "structure": {"cell": {"a": 7.933, "b": 12.734, "c": 5.672, "beta": 94.73}, "sites": [["Cs", "4e", 0.21, 0.1092, 0.3691], ["C", "4e", 0.1449, 0.6457, 0.5937], ["C", "4e", 0.285, 0.6312, 0.461], ["C", "4e", 0.4505, 0.6527, 0.5579], ["O", "4e", 0.3777, 0.5845, 0.1157], ["N", "4e", 0.0259, 0.6557, 0.6978], ["N", "4e", 0.2531, 0.5952, 0.236], ["N", "4e", 0.4087, 0.1668, 0.8781]], "relaxed_in": "r²SCAN", "starting_structure": "a measured one from the Crystallography Open Database"}, "values": {"r²SCAN_gap_without_the_coupling_eV": 2.35, "r²SCAN_gap_with_the_coupling_eV": 2.35, "valence_top_at": "near k = (0.5, 0.17, 0)", "conduction_bottom_at": "Γ", "valence_spin_splitting_meV": 0, "valence_spin_splitting_coefficient_α_eV_Å": 0, "conduction_spin_splitting_meV": 0, "conduction_spin_splitting_coefficient_α_eV_Å": 0}, "ground_state": {"method": "r²SCAN", "program": "dft", "energy_above_hull_meV_per_atom": 528, "magnetic_order": "none"}, "notes_on_the_results": {"notes": ["Without the coupling, neither edge is a threefold level that lies clear of the other bands, so no split-off energy is given."]}, "run_times": {"this_property": ["r²SCAN+SOC single point with band energies (32 atoms, 16 k-points, with a search for the band edges over many further k-points): 27 s on 16 vCPUs (AMD EPYC)."]}}